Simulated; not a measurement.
{"formula": "TmNi2B2C", "space_group": "I4/mmm", "property": "relaxed structure and ground state", "method": {"name": "PBE", "program": "our DFT code", "in_general": "The crystal is relaxed with density functional theory in our DFT code, a plane-wave PAW code, using PBE, a GGA functional, with spin. DFT starts from a learned potential's guess (PET-MAD or PET-OMat) where that lies near the starting structure, and from the starting structure too where the guess goes far. A few collinear magnetic orders are tried wherever a moment survives, and the relaxation keeps the starting symmetry unless such an order lowers it. All this is at 0 K, for perfectly ordered crystals, without zero-point energy, spin–orbit coupling, a Hubbard U or long-range dispersion forces.", "caveats": ["Holding 4f in the core can leave false steps in formation energy against La and Lu, which keep it in the valence. We haven't measured them in PBE. A frozen 4f shell overstates the lanthanides' contraction. In our r²SCAN tests against measured cells, insulators' volumes were typically 2% too large with Pr or Nd and 1 to 2% too small with Dy to Tm, against 0.5% too large with Y, La or Lu.", "Our PAW files hold the 4f electrons of Tm in the core, as those of a trivalent ion, so its 4f moments and levels are left out unless a method treats that shell by name."]}, "notes": ["Tm is calculated as trivalent, with its 4f electrons held in the core, so their moment and levels are left out. Its PAW file is pslibrary's, regenerated by Quantum ESPRESSO 7.5's atomic code with an added f projector that was set by agreement with VASP.", "Holding 4f in the core can leave false steps in formation energy against La and Lu, which keep it in the valence. We haven't measured them in PBE. A frozen 4f shell overstates the lanthanides' contraction. In our r²SCAN tests against measured cells, insulators' volumes were typically 2% too large with Pr or Nd and 1 to 2% too small with Dy to Tm, against 0.5% too large with Y, La or Lu."], "values": {"volume_Å3_per_atom": 10.69, "density_g_per_cm3": 8.28, "formation_energy_eV_per_atom": -0.522, "band_gap_eV": 0.0, "magnetic_order_without_4f_moments": "none"}, "structure": {"cell": {"a": 3.493, "c": 10.51}, "sites": [["Tm", "2a", 0, 0, 0], ["Ni", "4d", 0, 0.5, 0.25], ["B", "4e", 0, 0, 0.3581], ["C", "2b", 0, 0, 0.5]], "relaxed_in": "PBE", "starting_structure": "a calculated one from the Materials Project", "before_relaxation": {"space_group": "I4/mmm", "cell": {"a": 3.493, "c": 10.482}, "sites": [["Tm", "2a", 0, 0, 0], ["Ni", "4d", 0, 0.5, 0.25], ["B", "4e", 0, 0, 0.358], ["C", "2b", 0, 0, 0.5]]}}, "notes_on_the_results": {"notes": ["Relaxed TmNi₂B₂C: space group I4/mmm, 6 atoms in the primitive cell, 10.69 Å³ per atom, 8.28 g/cm³", "Neighbours: Tm has 4 C at 2.47 Å, 8 B at 2.89 Å, 8 Ni at 3.16 Å and 4 Tm at 3.49 Å. Ni has 4 B at 2.08 Å, 4 Ni at 2.47 Å and 4 Tm at 3.16 Å [NiB₄ tetrahedron, angles 107 to 114°]. B has 1 C at 1.49 Å and 4 Ni at 2.08 Å. C has 2 B at 1.49 Å (180° apart) and 4 Tm at 2.47 Å.", "Formation energy: −0.522 eV per atom, from hcp Tm (space group P6_3/mmc), ferromagnetic fcc Ni (space group Fm-3m), α-rhombohedral B (space group R-3m) and graphite (space group P6_3/mmc).", "Magnetism: no moments. No lower state came from starting with parallel or opposed spins. Tm's 4f moment is left out, since its 4f electrons are held in the core.", "Band gap (PBE): none, so it is a metal. The density of states at the Fermi level, averaged over about 0.1 eV, is 0.58 per eV per atom."]}, "run_times": {"this_calculation": ["Our DFT code, PBE single point, 11 runs: from 4 s (6 atoms, 512 k-points, light settings) to 12 s (6 atoms, 512 k-points, spin-polarised, light settings) on 4 vCPUs, summing to 84 s.", "Our DFT code, PBE relaxation (6 atoms, 576 k-points, 8 steps): 28 s on 4 vCPUs (Intel Xeon).", "Our DFT code, PBE single point with band energies (6 atoms, 800 k-points, bands at 278 k-points): 6 s on 4 vCPUs (AMD EPYC).", "Together these used 7.9 vCPU-minutes."]}}